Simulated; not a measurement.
{"formula": "LaAg2", "space_group": "Imma", "property": "optical response and colour of a metal", "method": {"name": "r²SCAN", "program": "dft", "known_error": "In our tests on 21 metals, its reflectance near 633 nm missed the measured one by 4 percentage points in the median, but by 19 to 28 in copper, TiN and AuAl₂, and in an earlier test by 38 in VN."}, "notes": ["The spectrum is that of independent particles, without local fields or spin–orbit coupling. The free electrons' damping isn't calculated, but taken as 0.1 eV. The transitions between bands are smeared by 0.1 eV, and their lifetimes, which would smooth peaks and dips, are left out.", "A reflectance is a flat surface's at normal incidence, and the colour is that of its mirror reflection in daylight. They and ε are means over polarisations. The film is free-standing and has that mean ε, and the sunlight is AM1.5G. The sphere is far smaller than the wavelength, and a value for a range is a mean over photon energy.", "r²SCAN puts the filled d bands of Ag too high, so any transitions from them begin too low, in a true metal by some tenths of an eV. r²SCAN misplaces the f levels of La, so the transitions from or to them are unreliable.", "The lowest plasmon is taken as the first energy at which ε₁ rises through zero with an ε₂ under 2, or under 5 if that zero is sharp. The strongest peak of energy loss can lie far higher. Over 8 eV ε₁ often grazes zero, so the plasmon can be many eV wide, and another zero could have counted. Its energy hasn't been tested against measurement."], "caution": "The crystal's structure or ground state is in some doubt; see the notes after the results.", "values": {"unscreened_plasma_energy_of_free_electrons_eV": 3.9, "least_unscreened_plasma_energy_over_polarisations_eV": 3.5, "polarisation_of_plasmon_and_onset": "along a", "lowest_plasmon_eV": 10.09, "interband_onset_eV": null, "reflectance_percent": {"450 nm": 47, "550 nm": 57, "633 nm": 65, "650 nm": 67}, "permittivity_at_633_nm": {"ε1": -8.2, "ε2": 9.4}, "interband_ε2": {"0.5 eV": 93, "0.75 eV": 47, "1 eV": 43, "1.25 eV": 34, "1.5 eV": 19, "2 eV": 9.1, "3 eV": 6.5, "5 eV": 5.8}, "plasmonic_quality_−ε1/ε2_at_633_nm": 0.88, "colour_CIELAB": {"L*": 81, "a*": 0, "b*": 9, "C*": 9}, "sunlight_absorbed_by_an_opaque_piece_percent": 34, "daylight_through_a_10_nm_film_percent": 40, "width_of_hyperbolic_range_eV": 0.0, "absorption_of_a_small_sphere_in_water_um2_per_um3": {"400 to 700 nm": 33, "700 to 1350 nm": 4.3}, "mean_interband_ε2_from_800_to_2500_nm": 43}, "structure": {"cell": {"a": 4.805, "b": 7.385, "c": 8.255}, "sites": [["La", "4e", 0, 0.25, 0.0339], ["Ag", "8h", 0, 0.0414, 0.6653]], "relaxed_in": "r²SCAN", "starting_structure": "a calculated one from the Materials Project"}, "ground_state": {"method": "r²SCAN", "program": "dft", "energy_above_hull_meV_per_atom": 0, "magnetic_order": "none"}, "notes_on_the_results": {"notes": ["The free electrons' plasma energy is 3.90 eV (4.3 along a, 3.5 along b and 3.9 along c). The plasmon is given for light polarised along a, where the crystal conducts best. That polarisation's ε₁ first rises through zero at 3.22 eV, but with an ε₂ of 5.3 that is too damped to count as a plasmon. The lowest zero that is sharp, or has little loss, is the plasmon at 10.09 eV.", "Up to 8 eV, the mean ε₂ of the transitions between bands has a local peak of 6.6 at 5.6 eV. For light polarised along a, the ε₂ of the transitions between bands is already over 1 at 0.3 eV, the lowest energy that is looked at, so no onset is given. A clear window, in which it stays under 1 just above the plasmon, is looked for only where the plasmon lies under 5 eV.", "At 633 nm, by axis, ε is −8.0 + 9.0i along a, −5.6 + 11i along b and −11 + 8.3i along c. Depending on the polarisation, it reflects 64% along a, 57% along b and 73% along c, a contrast of 16 points.", "Between 0.5 and 5 eV, a small sphere of it in water absorbs with its most prominent peak at 3.84 eV, where its cross-section for each volume is 68 μm² per μm³ and ε is −2.7 + 5.3i for the polarisation that absorbs most. The sphere's plasmon needs ε₁ near −3.5 and a small ε₂.", "From 4.85 eV to 5.69 eV, ε₁ is negative for one polarisation and positive for another, and that is the widest of several such stretches. But to count as hyperbolic it has to be larger in size than ε₂ in both, and no such range is 0.05 eV wide. Within that stretch it comes nearest at 5.47 eV, where ε is −0.03 + 7.0i along a, −1.9 + 5.2i along b and 2.6 + 7.2i along c.", "The remaining notes are on the crystal's structure and ground state.", "Learned potentials relaxed some other structures of this formula and put them higher, and DFT didn't calculate them, so one may still be lower."]}, "run_times": {"this_property": ["r²SCAN single point with independent-particle optics (6 atoms, 500 k-points, 66 empty bands): 37 min on 4 vCPUs (AMD EPYC)."]}}